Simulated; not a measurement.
{"formula": "ZnTi(BO3)2", "space_group": "P2_1/c", "property": "point defect", "of": {"defect": "Li on Zn's site"}, "method": {"name": "HSE06 supercell at one k-point, with the atoms held where r²SCAN left them after a search in PBEsol, and corrected for its size", "program": "VASP 6.6.1, with our DFT code for the band gap and the permittivities, and pydefect 0.10.1 for the correction", "known_error": "Only two deep acceptors' levels were checked, which were 0.06 and 0.13 eV deeper than measured; it binds localised holes less deeply than our study in r²SCAN, by up to 2 eV in the widest gaps."}, "notes": ["Charges from +1 to −1 were calculated, in a supercell of 120 atoms whose images lie 10.5 Å apart. There, at one mean-value k-point, away from Γ, VASP relaxed nine defect structures with PBEsol, and then, with r²SCAN, the best at each charge that the defect held. A relaxation stops, often at its first step in the second functional, once it is predicted to gain under 4 meV more in the first or 8 meV in the second, and that gain is counted. One that runs out of steps may have up to 50 meV left. The size correction (after Kumagai and Oba) uses a static permittivity of 17 to 26 by axis.", "Only the nearest neighbours are listed, so longer bonds may be left out.", "In such a compound of Ti, HSE06's gap may be too wide as well as too narrow, and the levels' depths err with it.", "The remaining notes are on the crystal's structure and ground state.", "In a wide-gap oxide of Ti, V, Nb, Ta, Mo or W, the gap in r²SCAN is typically 0 to 15% below the measured edge of absorption, by our tests."], "caution": "Some of these results are doubtful; see the notes after them.", "structure": {"cell": {"a": 4.433, "b": 5.65, "c": 8.614, "beta": 119.54}, "sites": [["Zn", "2a", 0, 0, 0], ["Ti", "2d", 0.5, 0, 0.5], ["B", "4e", 0.2483, 0.1294, 0.7472], ["O", "4e", 0.0642, 0.6735, 0.904], ["O", "4e", 0.2742, 0.1959, 0.9081], ["O", "4e", 0.4766, 0.5385, 0.7628]], "relaxed_in": "r²SCAN", "starting_structure": "a calculated one from the Open Quantum Materials Database"}, "values": {"host_band_gap_eV": 4.38, "stable_charges": [0, -1], "further_charges_may_be_stable": true, "transition_levels": [{"charges": "0/-1", "above_valence_band_eV": 0.72, "below_conduction_band_eV": 3.67}]}, "ground_state": {"method": "r²SCAN", "program": "our DFT code", "energy_above_hull_meV_per_atom": 72, "magnetic_order": "none"}, "notes_on_the_results": {"notes": ["VASP then ran HSE06 on three of the defect's structures and on the perfect cell, with the atoms held. Those are the states that were stable in r²SCAN or might become so, and the hybrid hasn't tested any other charge. The valence-band top is the perfect cell's highest level, moved by r²SCAN's step from its k-point to the true top, and the gap of 4.4 eV is HSE06's by our DFT code.", "As the Fermi level rises through the gap, the defect's charge goes from 0 to −1. (0/−1) lies 0.72 eV above the valence-band top and 3.67 eV below the conduction-band bottom. No positive state was found to be stable in the gap (but no starting structure put a second hole into the first one's distortion).", "Counting from the valence-band top, the study from r²SCAN's energies, in the same gap, has (0/−1) at 1.00 eV. That study's energy at a charge of 0 isn't plain r²SCAN's, whose self-interaction tends to spread a carrier. The trapped hole's energy is taken from its orbital, as calculated in the same structure without that carrier.", "At a charge of −1, it has 6 O at 2.09 to 2.28 Å, where Zn had 6 O at 2.07 to 2.22 Å. At a charge of 0, with one unpaired electron and 67% of the atoms' spin on one O, it has 6 O at 2.08 to 2.30 Å, where Zn had 6 O at 2.07 to 2.22 Å.", "At a charge of +1, HSE06 leaves a force of 1.2 eV/Å, net of any in the perfect cell, on an atom of a localised state that misses being stable by 0.19 eV, so that state might gain up to some tenths of an eV by relaxing. With self-interaction taken out, the study in r²SCAN traps a hole 1.00 eV from the valence-band top, at a charge of 0. Methods can differ by half an eV or more on such a carrier, even on one structure."]}, "run_times": {"this_property": ["Our DFT code, r²SCAN single point (20 atoms, 48 k-points): 5 s on 4 vCPUs (AMD EPYC).", "Our DFT code, HSE06 single point with band energies (20 atoms, 36 k-points, bands at 5 k-points): 2.6 min on 16 vCPUs (Intel Xeon).", "Our DFT code, r²SCAN single point with band energies (20 atoms, 96 k-points, bands at 4 k-points): 15 s on 4 vCPUs (Intel Xeon).", "Our DFT code, r²SCAN DFPT Γ-point phonons, permittivity and Born charges with their ground state (20 atoms, 48 k-points, further k-points of its own for the field's response): 46 s on 16 vCPUs (Intel Xeon).", "pydefect, finite-size charge corrections, 18 runs: 2 to 4 s each on 4 vCPUs (AMD EPYC), summing to 42 s.", "Its runs, timed or not, include those on the perfect crystal, and the semilocal search for the defect's structures."]}}